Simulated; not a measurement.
{"material": "amorphous Nb₂₁Bi₆Te₇₃ oxide", "family": "optical oxide films and glasses", "design": {"base": "Te", "second": "Bi", "second_percent": 6, "third": "Nb", "third_percent": 21, "fourth": null, "fourth_percent": 0}, "nominal_atomic_percent": {"Bi": 1.95, "Nb": 6.83, "O": 67.48, "Te": 23.74}, "method": "One cell of this glass, which learned potentials quenched from the melt and DFT then relaxed. One cell's values scatter about the glass's. Springs kept the hot anions from pairing. So fast a quench leaves more disorder than a real glass has, and the composition may really crystallise or unmix. VASP then calculated the cells in r²SCAN+rVV10 at one k-point, without spin. A cell counts as relaxed if no force is over 0.15 eV/Å. A learned potential proposes how the ions follow a strain or a field, and directions in which it slides are pinned. That can leave one cell's modulus a fifth too high. The moduli are Voigt's averages, an upper bound. Neighbours are counted within 1.32 times the cation's usual distance to its three nearest anions, and their means are over the cations. The mean bond length averages each kind of bond's median. The formation energy is from the elements' crystals and molecules, whose runs had their own cutoff and k-meshes, with no correction. The electrons' responses are plain r²SCAN's. The spectrum is of independent electrons on a finer mesh, with the empty bands raised by HSE06's shift. Tauc's line is fitted where α is 30,000 to 200,000 per cm, and no gap is given where it ends well below the cells' lowest transitions. The index is at 633 nm, from ε∞ in a finite field, with that spectrum's dispersion.", "check_against_measurements": {"summary": "Against measurements on dense films and bulk glasses of oxides and oxynitrides, this method's mean error, and its root-mean-square error in a change, were: density 1% low and 5% (45 cases); Young's modulus 18% low and 21% (29 cases); index 1% high and 3% (34 cases); dielectric constant κ 3% low and 37% (76 cases); Tauc gap 13% low and 23% (31 cases, and 1 with no value). Over amorphous materials of all sorts, they were 1% high and 2% for 50 bond lengths, and 1% high and 13% for 53 coordination numbers. No formation energy or thermal conductivity was compared.", "properties": {"density": {"bar": "met", "least_change_taken_as_resolved": "12%"}, "Young's modulus": {"bar": "missed, with an error in a change of 21% (23% among films), against a bar of 11% and 64% for predicting no change", "least_change_taken_as_resolved": "26%"}, "refractive index": {"bar": "missed, with an error in a change of 4.1% among films, against a bar of 3.5% and 19% for predicting no change", "least_change_taken_as_resolved": "7%"}, "dielectric constant κ": {"bar": "missed, with an error in a change of 37% (45% among films), against a bar of 15% and 90% for predicting no change", "least_change_taken_as_resolved": "57%"}, "Tauc gap": {"bar": "missed, with an error in a change of 23%, against a bar of 9% and 39% for predicting no change", "least_change_taken_as_resolved": "26%"}, "mean bond length": {"bar": "missed, with an error in a change of 2.7% among films, against a bar of 2% and 22% for predicting no change", "least_change_taken_as_resolved": "4%"}, "mean coordination number": {"bar": "missed, with an error in a change of 13% (15% among films), against a bar of 10% and 69% for predicting no change", "least_change_taken_as_resolved": "17%"}}}, "atoms_in_the_cell": {"Bi": 2, "Nb": 8, "O": 69, "Te": 23}, "density_g_per_cm3": 5.52, "youngs_modulus_gpa": 53.333, "mean_coordination": 4.545, "mean_bond_length_angstrom": 1.99, "formation_energy_ev_per_atom": -1.599, "static_dielectric_constant": 25.312, "refractive_index": 2.21, "tauc_gap_ev": 3.713, "bulk_modulus_gpa": 31.427, "shear_modulus_gpa": 21.909, "electronic_dielectric_constant": 4.599, "hse06_gap_between_levels_at_gamma_ev": 3.784, "failures": [], "structure_from_the_learned_potential": {"cubic_cell_side_angstrom": 11.514, "positions_angstrom": {"Bi": [[4.408, 0.829, 5.517], [1.276, 1.326, 3.877]], "Nb": [[1.945, 2.5, 0.173], [6.293, 4.093, 4.53], [4.159, 10.064, 2.876], [7.361, 7.45, 10.722], [0.535, 4.886, 2.478], [6.744, 9.936, 4.658], [10.303, 11.085, 1.736], [10.8, 6.861, 5.327]], "O": [[1.001, 2.656, 7.23], [8.994, 6.442, 10.813], [6.512, 11.243, 6.354], [10.069, 9.073, 1.958], [7.021, 4.252, 6.357], [4.502, 4.731, 5.129], [2.538, 0.554, 8.6], [4.967, 9.541, 7.962], [6.208, 5.938, 10.601], [4.58, 7.506, 2.509], [2.764, 3.217, 9.532], [10.184, 4.197, 1.958], [8.687, 4.505, 8.502], [9.076, 10.133, 7.303], [0.288, 10.681, 0.575], [10.426, 8.713, 10.493], [9.794, 0.052, 10.658], [3.875, 7.331, 9.08], [11.348, 8.444, 6.677], [9.868, 3.344, 6.277], [11.237, 11.071, 3.248], [5.925, 2.322, 4.768], [8.53, 10.755, 4.662], [3.148, 7.172, 0.123], [7.812, 9.153, 0.109], [5.596, 4.057, 2.604], [5.45, 3.431, 9.604], [1.612, 5.678, 9.071], [8.292, 11.298, 1.767], [0.163, 8.068, 4.038], [3.159, 2.426, 4.617], [9.353, 5.907, 6.28], [9.771, 1.936, 3.907], [4.054, 2.512, 7.068], [0.492, 1.766, 10.661], [11.211, 6.613, 1.628], [7.248, 8.718, 3.241], [5.515, 10.543, 1.39], [3.442, 1.276, 11.06], [10.366, 1.518, 1.504], [1.874, 1.603, 1.701], [3.116, 9.726, 1.217], [2.076, 6.137, 2.946], [3.905, 5.128, 7.632], [2.586, 8.857, 3.521], [3.221, 11.492, 3.474], [5.494, 8.092, 0.099], [7.806, 1.878, 9.972], [7.043, 6.529, 1.453], [10.768, 6.7, 8.621], [0.985, 3.554, 3.578], [6.644, 6.193, 4.277], [6.187, 2.224, 0.58], [0.793, 6.159, 6.448], [10.724, 4.402, 10.096], [5.773, 11.25, 3.775], [4.866, 9.103, 4.502], [10.211, 2.175, 8.688], [2.819, 8.025, 6.619], [1.15, 4.171, 0.784], [1.577, 8.917, 10.494], [6.941, 8.766, 6.312], [1.888, 0.317, 5.941], [3.669, 3.617, 0.794], [10.924, 5.585, 4.061], [10.571, 0.724, 6.049], [9.311, 8.183, 5.109], [8.089, 3.947, 3.782], [7.254, 8.047, 9.023]], "Te": [[10.876, 6.315, 10.497], [0.304, 8.314, 2.164], [4.76, 2.545, 1.85], [3.976, 1.717, 9.24], [6.974, 3.402, 10.653], [0.005, 10.162, 10.26], [4.546, 7.792, 7.345], [3.418, 5.268, 9.454], [3.338, 7.206, 3.978], [10.038, 1.948, 10.66], [8.987, 2.852, 2.387], [7.065, 10.863, 0.392], [1.037, 7.448, 7.858], [7.059, 10.015, 7.769], [10.032, 9.922, 5.637], [4.941, 6.424, 0.87], [0.938, 0.792, 7.488], [7.909, 6.946, 3.103], [7.804, 5.674, 7.296], [10.679, 3.951, 8.032], [3.455, 8.984, 11.013], [3.079, 3.858, 6.086], [9.058, 1.761, 5.705]]}}, "structure_relaxed_by_dft": {"cubic_cell_side_angstrom": 11.608, "positions_angstrom": {"Bi": [[4.467, 0.864, 5.546], [1.328, 1.338, 3.895]], "Nb": [[1.953, 2.522, 0.172], [6.365, 4.143, 4.559], [4.185, 10.161, 2.888], [7.456, 7.521, 10.783], [0.545, 4.912, 2.496], [6.772, 10.016, 4.695], [10.393, 11.172, 1.792], [10.909, 6.896, 5.358]], "O": [[0.924, 2.676, 7.359], [9.09, 6.497, 10.869], [6.525, 11.275, 6.375], [10.176, 9.144, 2.028], [7.109, 4.351, 6.38], [4.548, 4.775, 5.186], [2.506, 0.638, 8.674], [5.024, 9.569, 7.998], [6.302, 6.043, 10.608], [4.626, 7.492, 2.499], [2.791, 3.268, 9.615], [10.284, 4.207, 2.005], [8.777, 4.52, 8.518], [9.102, 10.147, 7.319], [0.268, 10.79, 0.607], [10.561, 8.81, 10.639], [9.894, 0.097, 10.74], [3.903, 7.376, 9.143], [11.421, 8.495, 6.73], [9.948, 3.336, 6.335], [11.32, 11.185, 3.306], [5.975, 2.373, 4.832], [8.587, 10.776, 4.68], [3.202, 7.27, 0.126], [7.872, 9.226, 0.124], [5.591, 4.104, 2.66], [5.49, 3.427, 9.735], [1.612, 5.763, 9.171], [8.372, 11.333, 1.792], [0.183, 8.116, 4.07], [3.217, 2.47, 4.623], [9.468, 5.928, 6.321], [9.862, 1.983, 3.949], [4.06, 2.56, 7.103], [0.476, 1.829, 10.766], [11.288, 6.647, 1.69], [7.287, 8.753, 3.288], [5.629, 10.576, 1.484], [3.445, 1.309, 11.111], [10.423, 1.511, 1.546], [1.89, 1.615, 1.699], [3.197, 9.835, 1.202], [2.095, 6.167, 2.949], [3.881, 5.166, 7.693], [2.635, 8.884, 3.473], [3.236, 11.577, 3.516], [5.56, 8.159, 0.066], [7.865, 1.916, 10.152], [7.085, 6.61, 1.442], [10.857, 6.78, 8.719], [1.006, 3.556, 3.574], [6.706, 6.217, 4.253], [6.215, 2.29, 0.639], [0.791, 6.222, 6.523], [10.812, 4.44, 10.153], [5.808, 11.369, 3.843], [4.909, 9.171, 4.455], [10.279, 2.197, 8.784], [2.845, 8.102, 6.694], [1.164, 4.195, 0.805], [1.613, 9.051, 10.625], [6.983, 8.829, 6.341], [1.896, 0.417, 6.009], [3.687, 3.622, 0.819], [11.064, 5.596, 4.123], [10.622, 0.719, 6.107], [9.408, 8.215, 5.136], [8.127, 3.937, 3.779], [7.365, 8.178, 9.094]], "Te": [[10.965, 6.315, 10.57], [0.289, 8.348, 2.193], [4.785, 2.596, 1.896], [3.969, 1.765, 9.312], [6.999, 3.431, 10.793], [0.022, 10.259, 10.39], [4.556, 7.826, 7.405], [3.407, 5.332, 9.509], [3.367, 7.236, 3.941], [10.111, 1.98, 10.745], [9.089, 2.858, 2.405], [7.133, 10.917, 0.436], [0.995, 7.526, 7.917], [7.093, 10.062, 7.808], [10.071, 9.959, 5.673], [5.003, 6.505, 0.825], [0.922, 0.808, 7.55], [7.949, 7.008, 3.096], [7.931, 5.724, 7.347], [10.768, 3.935, 8.072], [3.484, 9.064, 11.103], [3.134, 3.901, 6.104], [9.147, 1.768, 5.728]]}}, "run_times": ["melt and quench on the learned potential PET-MAD-S 1.6 (with VASP's single points, to correct its pressure), 6 runs (98 to 102 atoms): 4,016 to 4,858 s each on 4 vCPUs (Intel Xeon).", "r²SCAN+rVV10 relaxation in VASP, 6 runs (98 to 102 atoms): 538 to 2,658 s each on 16 vCPUs (AMD EPYC).", "r²SCAN response to a field in VASP, 4 runs (98 to 102 atoms): 2,213 to 3,936 s each on 16 vCPUs (AMD EPYC).", "r²SCAN+rVV10 force constants in VASP, 4 runs (98 to 102 atoms): 483 to 902 s each on 16 vCPUs (AMD EPYC).", "r²SCAN+rVV10 elastic constants in VASP, 6 runs (98 to 102 atoms): 678 to 3,002 s each on 16 vCPUs (AMD EPYC).", "HSE06 levels in VASP, 4 runs (98 to 102 atoms): 234 to 333 s each on 16 vCPUs (AMD EPYC).", "r²SCAN optical spectrum in VASP, 4 runs (98 to 102 atoms): 842 to 1,500 s each on 16 vCPUs (AMD EPYC).", "r²SCAN response to a field in VASP (again, by damped steps, as the Born charges had missed their sum rule) (102 atoms): 6,031 s on 16 vCPUs (AMD EPYC)."]}